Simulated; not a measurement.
{"material": "amorphous Ta₄₁Zr₂₉Hf₂₄Y₆ oxide", "family": "amorphous high-κ oxides", "design": {"base": "Ta", "second": "Zr", "second_percent": 29, "third": "Y", "third_percent": 6, "fourth": "Hf", "fourth_percent": 24, "nitrogen": 0}, "nominal_atomic_percent": {"Hf": 7.56, "O": 68.5, "Ta": 12.91, "Y": 1.89, "Zr": 9.13}, "method": "One cell of this glass, which learned potentials quenched from the melt and DFT then relaxed. One cell's values scatter about the glass's. Springs kept the hot anions from pairing. So fast a quench leaves more disorder than a real glass has, and the composition may really crystallise or unmix. VASP then calculated the cells in r²SCAN+rVV10 at one k-point, without spin. A cell counts as relaxed if no force is over 0.15 eV/Å. A learned potential proposes how the ions follow a strain or a field, and directions in which it slides are pinned. That can leave one cell's modulus a fifth too high. The moduli are Voigt's averages, an upper bound. Neighbours are counted within 1.32 times the cation's usual distance to its three nearest anions, and their means are over the cations. The mean bond length averages each kind of bond's median. The formation energy is from the elements' crystals and molecules, whose runs had their own cutoff and k-meshes, with no correction. The electrons' responses are plain r²SCAN's. The spectrum is of independent electrons on a finer mesh, with the empty bands raised by HSE06's shift. Tauc's line is fitted where α is 30,000 to 200,000 per cm, and no gap is given where it ends well below the cells' lowest transitions. The index is at 633 nm, from ε∞ in a finite field, with that spectrum's dispersion.", "check_against_measurements": {"summary": "Against measurements on dense films and bulk glasses of oxides and oxynitrides, this method's mean error, and its root-mean-square error in a change, were: density 1% low and 5% (45 cases); Young's modulus 18% low and 21% (29 cases); index 1% high and 3% (34 cases); dielectric constant κ 3% low and 37% (76 cases); Tauc gap 13% low and 23% (31 cases, and 1 with no value). Over amorphous materials of all sorts, they were 1% high and 2% for 50 bond lengths, and 1% high and 13% for 53 coordination numbers. No formation energy or thermal conductivity was compared.", "properties": {"density": {"bar": "met", "least_change_taken_as_resolved": "12%"}, "Young's modulus": {"bar": "missed, with an error in a change of 21% (23% among films), against a bar of 11% and 64% for predicting no change", "least_change_taken_as_resolved": "26%"}, "refractive index": {"bar": "missed, with an error in a change of 4.1% among films, against a bar of 3.5% and 19% for predicting no change", "least_change_taken_as_resolved": "7%"}, "dielectric constant κ": {"bar": "missed, with an error in a change of 37% (45% among films), against a bar of 15% and 90% for predicting no change", "least_change_taken_as_resolved": "57%"}, "Tauc gap": {"bar": "missed, with an error in a change of 23%, against a bar of 9% and 39% for predicting no change", "least_change_taken_as_resolved": "26%"}, "mean bond length": {"bar": "missed, with an error in a change of 2.7% among films, against a bar of 2% and 22% for predicting no change", "least_change_taken_as_resolved": "4%"}, "mean coordination number": {"bar": "missed, with an error in a change of 13% (15% among films), against a bar of 10% and 69% for predicting no change", "least_change_taken_as_resolved": "17%"}}}, "atoms_in_the_cell": {"Hf": 8, "O": 67, "Ta": 12, "Y": 2, "Zr": 9}, "density_g_per_cm3": 7.599, "youngs_modulus_gpa": 131.773, "mean_coordination": 6.387, "mean_bond_length_angstrom": 2.091, "formation_energy_ev_per_atom": -3.421, "bulk_modulus_gpa": 118.941, "shear_modulus_gpa": 50.09, "failures": [], "structure_from_the_learned_potential": {"cubic_cell_side_angstrom": 10.784, "positions_angstrom": {"Hf": [[9.978, 4.074, 5.703], [1.934, 5.727, 7.646], [10.539, 7.828, 9.302], [6.126, 8.927, 4.634], [2.863, 9.338, 4.163], [7.102, 5.799, 10.284], [0.793, 1.643, 3.564], [3.952, 0.52, 0.603]], "O": [[2.575, 4.654, 5.893], [7.801, 0.604, 0.606], [8.854, 7.161, 3.897], [3.255, 9.801, 2.058], [8.839, 9.237, 1.722], [4.22, 7.842, 4.471], [0.89, 2.873, 5.303], [4.583, 10.348, 4.708], [1.88, 0.979, 1.538], [5.041, 5.068, 3.818], [3.941, 2.607, 5.711], [10.572, 6.752, 2.11], [7.512, 4.503, 3.629], [2.078, 9.308, 6.141], [0.052, 6.014, 6.089], [10.392, 2.117, 1.728], [8.456, 2.781, 5.726], [2.153, 3.661, 8.104], [5.447, 1.626, 10.139], [10.198, 4.277, 3.577], [0.716, 1.316, 7.285], [6.82, 3.006, 1.524], [5.319, 5.735, 6.265], [1.647, 7.736, 8.421], [0.027, 10.389, 2.634], [2.638, 10.068, 10.294], [4.426, 8.707, 7.833], [1.675, 3.202, 2.657], [8.317, 1.449, 8.922], [1.907, 0.38, 4.551], [3.121, 6.928, 6.497], [10.318, 8.737, 4.943], [0.189, 2.599, 9.833], [8.32, 5.406, 6.004], [10.588, 0.157, 0.051], [8.443, 1.613, 2.969], [8.197, 3.866, 9.938], [6.247, 1.831, 4.571], [7.237, 10.306, 3.737], [7.988, 5.508, 1.412], [9.06, 6.247, 9.734], [9.122, 10.645, 6.96], [8.8, 9.213, 9.636], [0.42, 9.836, 8.332], [6.645, 10.522, 6.367], [5.436, 5.605, 1.063], [2.285, 4.479, 0.725], [3.265, 0.793, 7.384], [10.101, 0.792, 4.771], [0.602, 8.418, 0.267], [10.493, 4.344, 0.785], [5.851, 4.24, 9.578], [6.393, 9.813, 9.237], [6.426, 7.573, 3.178], [7.363, 8.082, 6.039], [6.146, 2.419, 7.394], [4.501, 1.874, 1.981], [0.579, 5.794, 9.232], [1.37, 8.542, 2.903], [2.959, 2.2, 10.502], [5.705, 10.326, 1.192], [6.524, 6.888, 8.603], [3.671, 5.878, 8.792], [6.846, 7.684, 0.341], [10.062, 3.931, 7.753], [2.363, 6.026, 3.526], [9.417, 7.933, 7.506]], "Ta": [[6.746, 2.523, 9.172], [9.205, 7.056, 5.795], [6.466, 5.826, 2.628], [4.838, 6.842, 7.76], [1.384, 2.761, 0.631], [7.16, 9.457, 0.099], [3.629, 5.907, 4.902], [1.48, 9.772, 1.227], [10.082, 8.297, 2.96], [10.023, 4.45, 9.549], [9.398, 0.428, 1.53], [2.265, 2.537, 6.679]], "Y": [[6.482, 3.949, 5.501], [4.526, 3.674, 0.514]], "Zr": [[8.747, 3.706, 2.132], [8.111, 0.87, 5.18], [0.302, 10.328, 6.086], [10.226, 0.831, 8.846], [4.932, 0.957, 6.203], [7.747, 9.288, 7.763], [2.584, 9.497, 8.189], [6.378, 1.26, 2.465], [1.007, 5.164, 2.367]]}}, "structure_relaxed_by_dft": {"cubic_cell_side_angstrom": 10.74, "positions_angstrom": {"Hf": [[9.954, 4.069, 5.662], [1.936, 5.702, 7.66], [10.491, 7.793, 9.252], [6.105, 8.904, 4.604], [2.853, 9.277, 4.146], [7.073, 5.792, 10.225], [0.813, 1.626, 3.547], [3.943, 0.507, 0.616]], "O": [[2.544, 4.63, 5.906], [7.767, 0.613, 0.595], [8.784, 7.104, 3.863], [3.246, 9.747, 2.049], [8.775, 9.19, 1.693], [4.221, 7.802, 4.491], [0.887, 2.856, 5.27], [4.565, 10.318, 4.637], [1.866, 0.969, 1.55], [5.033, 5.068, 3.8], [3.9, 2.585, 5.655], [10.509, 6.708, 2.07], [7.489, 4.481, 3.595], [2.067, 9.241, 6.111], [0.054, 6.0, 6.073], [10.36, 2.111, 1.726], [8.439, 2.771, 5.698], [2.166, 3.639, 8.117], [5.415, 1.621, 10.111], [10.172, 4.28, 3.552], [0.714, 1.305, 7.255], [6.78, 3.006, 1.495], [5.291, 5.661, 6.27], [1.645, 7.702, 8.395], [0.012, 10.328, 2.627], [2.636, 10.022, 10.252], [4.424, 8.691, 7.784], [1.679, 3.195, 2.636], [8.271, 1.444, 8.879], [1.904, 0.353, 4.54], [3.127, 6.897, 6.5], [10.246, 8.688, 4.915], [0.169, 2.579, 9.788], [8.276, 5.373, 5.983], [10.557, 0.16, 0.072], [8.414, 1.637, 2.962], [8.161, 3.847, 9.901], [6.224, 1.821, 4.555], [7.253, 10.269, 3.721], [7.977, 5.498, 1.38], [9.024, 6.223, 9.67], [9.075, 10.598, 6.936], [8.764, 9.199, 9.602], [0.424, 9.789, 8.293], [6.601, 10.449, 6.33], [5.421, 5.577, 1.042], [2.286, 4.471, 0.712], [3.256, 0.78, 7.361], [10.072, 0.783, 4.739], [0.58, 8.38, 0.267], [10.465, 4.32, 0.77], [5.826, 4.25, 9.498], [6.344, 9.785, 9.219], [6.382, 7.58, 3.137], [7.314, 8.025, 6.004], [6.108, 2.396, 7.346], [4.461, 1.872, 1.986], [0.586, 5.774, 9.224], [1.351, 8.497, 2.897], [2.938, 2.168, 10.45], [5.688, 10.291, 1.224], [6.54, 6.931, 8.552], [3.678, 5.875, 8.808], [6.804, 7.645, 0.353], [10.06, 3.913, 7.702], [2.352, 6.029, 3.535], [9.37, 7.917, 7.477]], "Ta": [[6.709, 2.517, 9.13], [9.152, 7.03, 5.769], [6.461, 5.823, 2.6], [4.828, 6.819, 7.736], [1.374, 2.742, 0.627], [7.132, 9.422, 0.121], [3.624, 5.873, 4.903], [1.466, 9.726, 1.221], [10.018, 8.248, 2.931], [9.982, 4.426, 9.503], [9.34, 0.436, 1.558], [2.244, 2.534, 6.668]], "Y": [[6.469, 3.926, 5.469], [4.495, 3.669, 0.489]], "Zr": [[8.723, 3.699, 2.106], [8.094, 0.862, 5.18], [0.293, 10.267, 6.061], [10.174, 0.81, 8.82], [4.904, 0.95, 6.157], [7.669, 9.222, 7.749], [2.591, 9.473, 8.16], [6.338, 1.275, 2.479], [1.029, 5.161, 2.342]]}}, "run_times": ["melt and quench on the learned potential PET-MAD-S 1.6 (with VASP's single points, to correct its pressure), 6 runs (98 to 102 atoms): 6,001 to 6,457 s each on 4 vCPUs (AMD EPYC).", "r²SCAN+rVV10 relaxation in VASP, 6 runs (98 to 102 atoms): 452 to 2,292 s each on 16 vCPUs (AMD EPYC).", "r²SCAN response to a field in VASP, 4 runs (98 to 102 atoms): 874 to 2,245 s each on 16 vCPUs (AMD EPYC, Intel Xeon).", "r²SCAN+rVV10 force constants in VASP, 4 runs (98 to 102 atoms): 384 to 741 s each on 16 vCPUs (AMD EPYC, Intel Xeon).", "r²SCAN+rVV10 elastic constants in VASP, 6 runs (98 to 102 atoms): 531 to 1,537 s each on 16 vCPUs (AMD EPYC).", "HSE06 levels in VASP, 4 runs (98 to 102 atoms): 188 to 334 s each on 16 vCPUs (AMD EPYC, Intel Xeon).", "r²SCAN optical spectrum in VASP, 4 runs (98 to 102 atoms): 578 to 980 s each on 16 vCPUs (AMD EPYC, Intel Xeon)."]}